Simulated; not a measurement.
{"subject": "A step of wet etching: the Si–O bond of Si(CH₃)₂F–OSiH₃, attacked in water by HF with H₃O⁺, with 3 further water molecules", "context": "The cluster is a free molecule that stands for one site of a low-k organosilicate, with no lattice to hold it. The etchant is met in acidified HF. Clusters and etchants are crossed systematically, so this needn't be a workable etch, and one step's rate isn't a film's etch rate.", "cluster_smiles": "C[Si:1](C)(F)[O:2][SiH3]", "etchant_smiles": "[FH:3].[OH3+]", "numbered_atoms": "1 is the centre, 2 leaves it, and 3 or an atom like it attacks. Protons on N, O, S and halogens are free to move, so the names are of the starting forms.", "total_charge": 1, "method": {"search": "A learned potential (OrbMol-v2), with a correction for the solvent that we fitted to DFT, searched at random for the complexes, intermediates and saddles, with protons passing directly or by way of the other molecules. It kept only paths on which the named etchant breaks the named bond, though a water may bind the centre too, and which leave the cluster's other bonds whole. So an attack by another of the molecules, on another bond or on a capping group may be faster. Most of that search ran on a quicker network that we taught to copy the potential, which then refined the lowest. All structures are closed shells, so no path by way of radicals, or of the solid's own electrons and holes, was searched.", "structures_and_vibrations": "B3LYP-D4 in PySCF, in a C-PCM continuum of water with SMD's radii (but at least 2 Å for metals), then converged the lowest candidates, followed each saddle downhill to both its ends by relaxations in short steps, and gave the vibrations, by differences of its forces. Its basis is def2-SVP on H to F, and def2-TZVP on heavier atoms without the main groups' f functions, with diffuse functions on N, chalcogens and halogens. Every structure, vibration and energy here is from DFT or beyond. ", "energies": "Final energies are single points by PySCF, in the def2-TZVPD basis with density fitting, in SMD's continuum of water at 25 °C, with SMD18's radii for Br and I and at least 2 Å for each metal. Elements past Kr have def2's scalar-relativistic core potentials, and there is no other relativity, no spin–orbit coupling and no counterpoise correction. The second continuum is C-PCM, with 1.2 times the van der Waals radii (1.32 Å for H, and at least 2.4 Å for metals) and no surface tensions. The values in a vacuum are on the same structures. There most ions with two or more negative charges don't bind their last electrons, which only the basis holds in. CCSD(T) is a composite estimate of its basis limit in a vacuum, with ωB97M-V's solvation energy added: Hartree–Fock in quadruple zeta, MP2's correlation extrapolated from triple and quadruple zeta (both by PySCF), and Psi4's DLPNO-CCSD(T) less its local MP2 in triple zeta, with its normal cut-offs, but for a tight one on pairs and looser ones on triples. The bases are jun-cc-pV(n+d)Z for H, B to F and Al to Cl, cc-pwCVnZ for the d block, and aug-cc-pwCVnZ less its highest diffuse shell for the heavier p block, with core potentials from Cu on. The d block's outer cores and the heavier p block's d shells are correlated, and other cores are frozen. On 14 small reactions of ours, the local approximation was 0.014 eV (0.6% of their mean size) from canonical CCSD(T) on average, and at most 0.04 eV (3%), and bound every complex a little too weakly.", "charges_and_bond_orders": "Charges, Wiberg's bond orders (both in intrinsic atomic orbitals) and frontier levels are ωB97M-V's in SMD. Atoms are numbered by their lines in that point's own structure, and angles are in degrees.", "free_energies": "A free energy adds to each method's energy the zero-point and thermal terms of a rigid rotor and harmonic oscillator, with Grimme's free-rotor entropy for soft modes, at 1 mol/L. Each state is the lowest arrangement that was found for it, with no symmetry number or entropy of conformers, so values are for one bond. Changes of conformer and of hydrogen bonds, the moves of protons away from an intermediate's centre or within the reactants' and products' complexes, and a metal's uptake of water are all taken to be fast.", "barriers_and_rates": "The barrier is the largest rise in free energy along the path, from the separate reactants, their complex, or any intermediate that is reached before that rise's top. B3LYP-D4, with estimated thermal terms, judges which minima off the path are so reached. But where such a minimum seemed deep enough to raise the barrier, and its way in lay within about 30 kJ/mol of that top, ωB97M-V at 25 °C settles it for all methods. Every method's barrier is along the path that is lowest by ωB97M-V, which needn't be its own lowest. Rates are Eyring's, with no tunnelling or recrossing. The continuum is that of pure water at 25 °C at every temperature, which is a rough stand-in for a hot or concentrated bath, and its own entropy is counted in the energy. Bringing molecules together costs a gas's entropy here, so a barrier from the separate reactants probably grows too fast with temperature, by roughly 15 kJ/mol in 100 K, and these rates give no reliable activation energy."}, "known_errors": "These calculations missed their check against measurements, in every method. On 31 measured rates of molecules in water, ωB97M-V's barriers are 13 kJ/mol (17%) off on average, which is over a hundredfold in rate. It orders 49 of 53 clearly different pairs of molecules' rates rightly, but its differences are about as far off as the measured ones are large. Against 19 etch rates of Si, Ge and their compounds, each taken as one site's barrier, it's 27 kJ/mol (30%) off, and orders only 16 of 21 clear pairs rightly, so it doesn't predict selectivities. Its 22 activation energies are 30 kJ/mol (51%) too low on average. No molecule tested an oxidation, fluoride's attack on Si, or any bond of Si or Ge but Si–O, and nothing tested HfO₂, ZrO₂, a low-k film or any III–V compound but AlN. For Si–O bonds, ωB97M-V's barriers are 13 kJ/mol (19%) too high on average for four methylsiloxanes with H₃O⁺ and OH⁻, but 30 (30%) too low against six etch rates of silica. In our own tests, three new searches in place of the one, with an earlier and less thorough way of following them up, moved 102 barriers by 4 kJ/mol (6%) on average, 13 of them by over 10, and by at most 26. Converging and vibrating the structures again in a triple-zeta basis on every atom moved 21 smaller cases' barriers by 1.2 kJ/mol (1.4%) on average, and by at most 4. The forces leave out the grid's response. Adding it, on a finer grid, moved 34 structures' free energies by 0.3 kJ/mol on average (0.4% of a typical barrier), and by at most 3.", "separate_reactants": {"about": "The zero of every level is the cluster alone at 1 mol/L, and the etchant together with its waters at 1 mol/L, each in the continuum. That leaves out the coming together of HF and H₃O⁺ from a dilute bath, whose free energy is +21 kJ/mol by ωB97M-V at 1 mol/L, from three waters round each.", "cluster": {"centre": "Si2", "centre's_charge": 1.8, "centre's_neighbours": [{"atoms": "Si2–O5", "group": "O(Si), which leaves", "length_ang": 1.638, "bond_order": 0.74, "charge": -1.01, "hydrogen_bonds_accepted": 0}, {"atoms": "Si2–C1", "group": "CH₃", "length_ang": 1.844, "bond_order": 0.83, "charge": -0.94, "angle_from_the_leaving_atom": 110}, {"atoms": "Si2–C3", "group": "CH₃", "length_ang": 1.846, "bond_order": 0.82, "charge": -0.94, "angle_from_the_leaving_atom": 111}, {"atoms": "Si2–F4", "group": "F", "length_ang": 1.638, "bond_order": 0.61, "charge": -0.6, "hydrogen_bonds_accepted": 0, "angle_from_the_leaving_atom": 105}], "highest_filled_eV": -10.592, "lowest_empty_eV": 0.923}, "etchant_with_its_waters": {"molecules": "HF + H₃O⁺ + 3 H₂O", "highest_filled_eV": -12.274, "imaginary_modes_counted_as_real_per_cm": ["30i"]}}, "mechanism": "direct: no adduct of the new group was found to lie on the path", "lowest_path_found": [{"point": "the reactants' complex", "molecules": "Si₂C₂H₉OF + HF + H₃O⁺ + 3 H₂O", "free_energy_at_25_C_kJ_per_mol": {"ωB97M-V": 31.0, "PBE0-D3(BJ)": 27.7, "r²SCAN-D4": 28.8, "LC-ωPBE-D3(BJ)": 31.6, "ωB97M-V in C-PCM": 35.3}, "energy_without_thermal_terms_by_ωB97M-V_kJ_per_mol": -28.1, "centre": "Si2", "centre's_charge": 1.77, "centre's_neighbours": [{"atoms": "Si2–O5", "group": "O(Si), which leaves", "length_ang": 1.654, "bond_order": 0.73, "charge": -0.99, "hydrogen_bonds_accepted": 1}, {"atoms": "Si2–C1", "group": "CH₃", "length_ang": 1.838, "bond_order": 0.85, "charge": -0.93, "angle_from_the_leaving_atom": 110}, {"atoms": "Si2–C3", "group": "CH₃", "length_ang": 1.84, "bond_order": 0.84, "charge": -0.93, "angle_from_the_leaving_atom": 112}, {"atoms": "Si2–F4", "group": "F", "length_ang": 1.653, "bond_order": 0.58, "charge": -0.57, "hydrogen_bonds_accepted": 1, "angle_from_the_leaving_atom": 104}], "imaginary_modes_counted_as_real_per_cm": ["19i"]}, {"point": "saddle 1", "what": "Between the two ends of its descents, Si2–F7 forms, Si2–O5 breaks, H21 moves from F7 to O8, H22 moves from O8 to O9 and H28 moves from O10 to O5.", "unstable_mode_per_cm": "210i", "that_mode_mostly_changes": ["F7–H21", "Si2–F7", "O8–H21"], "free_energy_at_25_C_kJ_per_mol": {"ωB97M-V": 87.5, "PBE0-D3(BJ)": 92.4, "r²SCAN-D4": 87.3, "LC-ωPBE-D3(BJ)": 93.1, "ωB97M-V in C-PCM": 100.4}, "energy_without_thermal_terms_by_ωB97M-V_kJ_per_mol": 21.5, "centre": "Si2", "centre's_charge": 1.72, "centre's_neighbours": [{"atoms": "Si2–O5", "group": "O(Si), which leaves", "length_ang": 1.766, "bond_order": 0.56, "charge": -0.98, "hydrogen_bonds_accepted": 1}, {"atoms": "Si2–C1", "group": "CH₃", "length_ang": 1.858, "bond_order": 0.83, "charge": -0.9, "angle_from_the_leaving_atom": 98}, {"atoms": "Si2–C3", "group": "CH₃", "length_ang": 1.857, "bond_order": 0.84, "charge": -0.91, "angle_from_the_leaving_atom": 100}, {"atoms": "Si2–F4", "group": "F", "length_ang": 1.658, "bond_order": 0.59, "charge": -0.58, "hydrogen_bonds_accepted": 1, "angle_from_the_leaving_atom": 92}, {"atoms": "Si2–F7", "group": "F", "length_ang": 2.112, "bond_order": 0.24, "charge": -0.6, "hydrogen_bonds_accepted": 1, "angle_from_the_leaving_atom": 171}], "other_changing_bonds": [{"atoms": "O5–H28", "length_ang": 1.499, "bond_order": 0.2}, {"atoms": "F7–H21", "length_ang": 1.238, "bond_order": 0.32}, {"atoms": "O8–H21", "length_ang": 1.124, "bond_order": 0.5}, {"atoms": "O8–H22", "length_ang": 1.029, "bond_order": 0.65}, {"atoms": "O9–H22", "length_ang": 1.538, "bond_order": 0.19}, {"atoms": "O10–H28", "length_ang": 1.043, "bond_order": 0.62}], "other_imaginary_modes_counted_as_real_per_cm": ["6i"]}, {"point": "the products' complex", "molecules": "SiC₂H₆F₂ + SiH₄O + H₃O⁺ + 3 H₂O", "free_energy_at_25_C_kJ_per_mol": {"ωB97M-V": 19.5, "PBE0-D3(BJ)": 22.4, "r²SCAN-D4": 22.3, "LC-ωPBE-D3(BJ)": 27.1, "ωB97M-V in C-PCM": 21.6}, "energy_without_thermal_terms_by_ωB97M-V_kJ_per_mol": -43.1, "centre": "Si2", "centre's_charge": 1.84, "centre's_neighbours": [{"atoms": "Si2–O5", "group": "OH(Si), which leaves", "length_ang": 4.318, "bond_order": 0, "charge": -0.88, "hydrogen_bonds_accepted": 1}, {"atoms": "Si2–C1", "group": "CH₃", "length_ang": 1.833, "bond_order": 0.85, "charge": -0.94}, {"atoms": "Si2–C3", "group": "CH₃", "length_ang": 1.833, "bond_order": 0.85, "charge": -0.94}, {"atoms": "Si2–F4", "group": "F", "length_ang": 1.632, "bond_order": 0.61, "charge": -0.56, "hydrogen_bonds_accepted": 1}, {"atoms": "Si2–F7", "group": "F", "length_ang": 1.631, "bond_order": 0.62, "charge": -0.57, "hydrogen_bonds_accepted": 1}]}], "barrier": {"at_25_C_kJ_per_mol": {"ωB97M-V": 87.5, "PBE0-D3(BJ)": 92.4, "r²SCAN-D4": 87.3, "LC-ωPBE-D3(BJ)": 93.1, "ωB97M-V in C-PCM": 100.4}, "range_over_the_methods_kJ_per_mol": 13.1, "that_range_as_percent_of_ωB97M-V's_barrier": 15, "by_ωB97M-V_it_runs": "from the separate reactants to saddle 1", "its_parts_by_ωB97M-V_kJ_per_mol": {"energy_in_a_vacuum": 10.3, "the_continuum": 11.2, "zero_point_energy": 11.7, "thermal_enthalpy": -1.2, "minus_T_times_entropy": 55.5}, "the_same_rise_by_the_structures'_B3LYP-D4_kJ_per_mol": 96.3}, "rates": [{"celsius": 25, "barrier_by_ωB97M-V_kJ_per_mol": 87.5, "log10_of_the_rate_per_second_with_1_mol_per_L_of_etchant_with_its_parts_together": {"ωB97M-V": -2.5, "PBE0-D3(BJ)": -3.4, "r²SCAN-D4": -2.5, "LC-ωPBE-D3(BJ)": -3.5, "ωB97M-V in C-PCM": -4.8}}, {"celsius": 80, "barrier_by_ωB97M-V_kJ_per_mol": 98.0, "log10_of_the_rate_per_second_with_1_mol_per_L_of_etchant_with_its_parts_together": {"ωB97M-V": -1.6, "PBE0-D3(BJ)": -2.4, "r²SCAN-D4": -1.6, "LC-ωPBE-D3(BJ)": -2.5, "ωB97M-V in C-PCM": -3.5}}], "net_reaction": {"about": "That bond's reaction with the neutral reagent, between separate molecules in the continuum with no explicit water, each at 1 mol/L but for water, which is pure. Against eight measured equilibria, ωB97M-V's net reactions are 28 kJ/mol (109%) too favourable for the four in which HF replaces a borate's OH, and 6 (47%) off on average for the rest. Against the NBS tables (Wagman et al., J. Phys. Chem. Ref. Data 11, Suppl. 2, 1982), ωB97M-V in SMD hydrates a lone HF 14 kJ/mol (43%) too weakly, and a water 4 kJ/mol (16%) too strongly, which by itself makes the side with HF too high.", "smiles": "C[Si](C)(F)O[SiH3] + F >> C[Si](C)(F)F + O[SiH3]", "free_energy_at_25_C_kJ_per_mol": {"ωB97M-V": -32.0, "PBE0-D3(BJ)": -29.9, "r²SCAN-D4": -34.8, "LC-ωPBE-D3(BJ)": -28.6, "CCSD(T)": -29.8, "ωB97M-V in C-PCM": -28.3}, "energy_without_thermal_terms_by_ωB97M-V_kJ_per_mol": -26.8}, "other_saddles_or_held_points": {"about": "These are the structures' own B3LYP-D4 energies, with no thermal terms, above the reactants' complex. None is on the paths above.", "list": [{"between": ["the reactants' complex", "an adduct"], "is_a_saddle": true, "energy_kJ_per_mol": 48.7, "changing_bonds_ang": ["Si–F 2.03", "F–H 1.26", "O–H 1.11"]}, {"between": ["the reactants' complex", "an adduct"], "is_a_saddle": true, "energy_kJ_per_mol": 62.1, "changing_bonds_ang": ["Si–F 1.86", "O–H 1.18", "O–H 1.25", "O–H 1.58"]}]}, "starts_in_the_search": 10027, "series": ["Si–OSiH₃, with F or CH₃ on the centre, in which what changes is the number of CH₃ groups on the centre", "Si(CH₃)₂F–OSiH₃ with each etchant"], "structures_ang": {"the separate cluster": ["C 0.854 1.786 1.025", "Si 0.630 0.085 0.349", "C -0.235 -1.114 1.454", "F 2.125 -0.522 0.061", "O -0.094 0.168 -1.118", "Si -0.979 -0.533 -2.313", "H -0.127 2.251 1.215", "H 1.411 1.756 1.975", "H 1.407 2.421 0.315", "H 0.296 -1.211 2.414", "H -0.294 -2.110 0.986", "H -1.261 -0.769 1.661", "H -0.070 -1.138 -3.316", "H -1.860 -1.585 -1.748", "H -1.803 0.515 -2.959"], "the reactants' complex": ["C -0.980 -1.738 1.750", "Si -0.152 -1.925 0.120", "C -0.299 -3.557 -0.718", "F 1.462 -1.667 0.368", "O -0.602 -0.687 -0.879", "Si -0.558 -0.317 -2.506", "F 2.032 2.200 -1.288", "O 2.402 0.851 0.837", "O -0.006 3.366 -1.005", "O -1.356 1.647 0.532", "O 0.642 1.716 2.351", "H -0.659 -2.541 2.433", "H -2.074 -1.802 1.630", "H -0.736 -0.769 2.209", "H 0.279 -3.579 -1.655", "H -1.355 -3.767 -0.955", "H 0.073 -4.359 -0.060", "H -1.106 1.047 -2.653", "H 0.839 -0.376 -2.992", "H -1.391 -1.292 -3.248", "H 1.107 2.749 -1.163", "H 2.190 -0.091 0.650", "H 2.290 1.362 -0.029", "H 1.652 1.212 1.520", "H 0.141 4.193 -0.518", "H -0.587 2.796 -0.425", "H -1.250 0.785 0.075", "H -2.302 1.741 0.723", "H 0.486 1.114 3.097", "H -0.184 1.689 1.800"], "saddle 1": ["C -0.594 1.046 -1.231", "Si 0.626 0.930 0.165", "C 1.779 2.296 0.669", "F 0.265 -0.182 1.341", "O 1.769 -0.176 -0.601", "Si 3.423 -0.318 -0.567", "F -0.828 1.992 1.268", "O -2.878 0.934 1.773", "O -3.347 -1.101 0.281", "O 0.560 -2.218 -1.505", "O -0.968 -2.530 0.503", "H -0.135 0.759 -2.188", "H -1.443 0.370 -1.041", "H -0.996 2.066 -1.318", "H 2.276 2.035 1.618", "H 2.563 2.455 -0.089", "H 1.244 3.243 0.816", "H 4.052 0.741 -1.391", "H 3.754 -1.648 -1.129", "H 3.927 -0.219 0.824", "H -1.906 1.436 1.516", "H -3.061 0.137 1.148", "H -3.605 1.570 1.655", "H -0.529 -1.895 1.104", "H -2.551 -1.682 0.303", "H -3.453 -0.850 -0.651", "H 0.048 -1.985 -2.301", "H 1.076 -1.368 -1.189", "H -0.104 -2.448 -0.744", "H -0.963 -3.389 0.958"], "the products' complex": ["C -0.649 1.863 -1.494", "Si -0.585 0.088 -1.945", "C -0.734 -0.384 -3.710", "F 0.802 -0.539 -1.354", "O 0.474 -1.577 1.896", "Si 0.966 -2.910 1.028", "F -1.728 -0.710 -1.098", "O 1.520 0.767 2.169", "O -0.763 1.903 2.293", "O -1.973 -0.520 1.719", "O 2.700 1.222 -0.069", "H -1.607 2.303 -1.815", "H 0.168 2.408 -1.993", "H -0.547 1.995 -0.406", "H -1.698 -0.034 -4.115", "H -0.675 -1.477 -3.834", "H 0.076 0.082 -4.295", "H 1.041 -4.091 1.924", "H 2.315 -2.615 0.496", "H 0.010 -3.188 -0.068", "H 0.643 1.308 2.236", "H -0.481 -1.291 1.870", "H 1.210 -0.198 2.079", "H 1.986 1.007 1.288", "H -0.991 2.224 3.180", "H -1.330 1.109 2.142", "H -2.730 -0.886 2.204", "H -2.198 -0.594 0.774", "H 2.239 0.622 -0.682", "H 2.539 2.113 -0.421"]}, "run_times": ["search by a learned potential (OrbMol-v2) plus a model of solvation (30 atoms): 771 s on 32 vCPUs (AMD EPYC).", "convergence of saddles, with the descents to their ends, by B3LYP-D4 in C-PCM water, in PySCF, 5 runs (30 atoms): 572 to 1,002 s each on 8 vCPUs (AMD EPYC).", "relaxation of the lowest candidates by B3LYP-D4 in C-PCM water, in PySCF, 2 runs (30 atoms): 394 to 424 s each on 8 vCPUs (AMD EPYC).", "vibrations by B3LYP-D4 in C-PCM water, in PySCF, 4 runs (15 to 30 atoms): 158 to 1,106 s each on 16 vCPUs (AMD EPYC).", "search by a learned potential (OrbMol-v2) plus a model of solvation, 3 runs (11 to 15 atoms): 12 to 392 s each on 16 vCPUs (AMD EPYC).", "relaxation of the lowest candidates by B3LYP-D4 in C-PCM water, in PySCF, 5 runs (2 to 15 atoms): 12 to 198 s each on 4 vCPUs (AMD EPYC, Intel Xeon).", "vibrations by B3LYP-D4 in C-PCM water, in PySCF, 4 runs (2 to 15 atoms): 7 to 311 s each on 4 vCPUs (AMD EPYC, Intel Xeon).", "search by a learned potential (OrbMol-v2) plus a model of solvation, 2 runs (2 to 6 atoms): 11 to 18 s each on 4 vCPUs (AMD EPYC).", "def2-TZVPD single points in PySCF, in four functionals in SMD water, and in ωB97M-V also in C-PCM and a vacuum, 8 runs (2 to 30 atoms): 11 to 951 s each on 4 vCPUs (AMD EPYC, Intel Xeon)."]}